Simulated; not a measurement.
{"formula": "GaC3H7S2", "space_group": "P-1", "property": "refractive index and optical absorption", "method": {"name": "r²SCAN+rVV10 by independent particles, moved to HSE06's gap, without excitons, local fields, phonons or spin–orbit coupling", "program": "dft", "known_error": "In our tests on three crystals of molecules or rare-gas atoms the refractive index was 6 to 9% too high, partly because their relaxed cells are denser than the measured ones."}, "notes": ["Local fields, which are strong in a molecule or a molecular ion, would lower the index most along its bonds, and can halve the birefringence.", "The onsets rest on HSE06's gap, which is too narrow in such crystals, and leave out excitons, which lower a real edge and so take back much of that error, or reverse it. In our two tests, that gap lay 0.3 and 0.4 eV above the measured edge of absorption.", "Coordinates of k are in the reciprocal axes of the conventional cell.", "The remaining notes are on the crystal's structure and ground state.", "In a crystal of molecules, the gap in r²SCAN+rVV10 was typically 35 to 45% narrower than by G₀W₀ in our tests."], "values": {"refractive_index_at_long_wavelengths": 1.86, "electronic_permittivity": 3.46, "refractive_index_at_589_nm": 1.9, "refractive_index_at_589_nm_by_polarisation": {"at 22° from a": 1.83, "at 15° from b": 1.91, "at 33° from c": 1.95}, "birefringence_at_long_wavelengths": 0.107, "birefringence_at_589_nm": 0.114, "abbe_number": 34, "onset_of_direct_absorption_at_1_per_μm_eV": 5.07, "onset_above_band_gap_eV": 0.49, "onset_of_direct_absorption_at_10_per_μm_eV": 5.91, "direct_absorption_at_589_nm_per_μm": 0, "efficiency_of_an_ideal_solar_cell_0.5_μm_thick_by_direct_absorption_percent": 0.0}, "structure": {"cell": {"a": 6.476, "b": 6.624, "c": 7.07, "alpha": 73.87, "beta": 81.18, "gamma": 84.93}, "sites": [["Ga", "2i", 0.1429, 0.2836, 0.0187], ["C", "2i", 0.2071, 0.0657, 0.2528], ["C", "2i", 0.2284, 0.5686, 0.6011], ["C", "2i", 0.3262, 0.6926, 0.7122], ["H", "2i", 0.0627, 0.6141, 0.5953], ["H", "2i", 0.0925, 0.9447, 0.2885], ["H", "2i", 0.2009, 0.1305, 0.3797], ["H", "2i", 0.3071, 0.6053, 0.4479], ["H", "2i", 0.2996, 0.8615, 0.6483], ["H", "2i", 0.3628, -0.0061, 0.2237], ["H", "2i", 0.4944, 0.6569, 0.7052], ["S", "2i", 0.226, 0.6373, 0.978], ["S", "2i", 0.2611, 0.284, 0.7044]], "relaxed_in": "r²SCAN+rVV10", "starting_structure": "a measured one from the Crystallography Open Database"}, "ground_state": {"method": "r²SCAN+rVV10", "program": "dft", "energy_above_hull_meV_per_atom": 113, "magnetic_order": "none"}, "notes_on_the_results": {"notes": ["Every transition is moved up by 0.90 eV, which makes the least direct gap 4.68 eV, as in HSE06. The band gap in HSE06 is 4.57 eV, and without phonons nothing is absorbed between the two.", "The transition across r²SCAN+rVV10's least direct gap, at the zone-boundary point k = (0, 0.5, 0.5), is forbidden or nearly so: its Kane energy 2|p|²/m is under 0.01 eV. The first transition at that point whose mean Kane energy is 1 eV or more lies 1.65 eV higher.", "Direct absorption that is under 1 per μm, but can still matter in a thick piece, begins at the least direct gap of 4.68 eV.", "Some polarisation reaches 1 per μm at 4.96 eV, and at 5.36 eV all of them do, a spread of 0.40 eV. The first polarisation lies at 45° from a and the last at 47° from c, 69° apart.", "Up to 12 eV, the mean ε₂, smoothed by 0.1 eV, has peaks of 5.1 at 8.3 eV and 5.2 at 9.2 eV."]}, "run_times": {"this_property": ["HSE06 single point with band energies (26 atoms, 18 k-points, bands at 7 k-points): 14 s on 16 vCPUs (AMD EPYC).", "r²SCAN+rVV10 single point with independent-particle optics (26 atoms, 72 k-points, 112 bands, k·p interpolation between the k-points): 22 s on 16 vCPUs (AMD EPYC).", "r²SCAN+rVV10 single point with independent-particle optics (26 atoms, 72 k-points, 1 k-point for the optics, 42 empty bands): 13 s on 16 vCPUs (AMD EPYC).", "Together these used 13 vCPU-minutes."]}}